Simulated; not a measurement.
{"formula": "VNiP", "space_group": "Pnma", "property": "phonon spectrum", "method": {"name": "harmonic phonons by finite displacements in r²SCAN", "program": "The DFT code for the forces and phonopy 4.13 for the interpolation, with our own scripts for the force constants and sums", "known_error": "In our tests on crystals that r²SCAN makes magnetic metals, the highest optical frequency at Γ, without any longitudinal shift, was typically 4% from the measured one and at worst 19% (12 crystals), but it gave a stable ferromagnet (hcp Co) a large imaginary mode in two programs."}, "notes": ["The force constants are from frozen waves at 12 distinct wavevectors, on a superlattice that is at least 11 Å across.", "The k-mesh stands for a supercell 44 Å across, and not the 48 or more that we aim at in a metal, to keep within our limits on one calculation's memory and time.", "Its magnetic state has less symmetry than its space group, as has any distortion that comes with it, which can split modes, and where it makes two kinds of one named point, the softer is listed.", "The electrons are smeared by 0.15 eV, which weakens any anomaly that comes from the Fermi surface.", "The sums over the modes are given whether or not the crystal survives to each temperature, and leave out anharmonicity, thermal expansion, the electrons' part and the spins' part.", "The k-points can move a metal's low modes far: in our tests a denser mesh raised one by half in one metal, and made a large imaginary one real in another.", "The spectrum is that of this magnetic state, and weak moments that the real metal lacks could hide an instability.", "An instability that the Fermi surface causes between the calculated wavevectors could be missed, as could a weak one to a uniform strain.", "The Debye temperature is that of a Debye spectrum with the same mean frequency, and can lie far from the usual one, which rests on the sound waves.", "The dispersion's lines are in the reciprocal axes of the conventional cell, and run from Γ up to the wave that doubles the primitive cell. A point with * is interpolated, which is least sure for the lowest branches, and can make a real mode imaginary. The moments make some equivalent directions unlike. Each line is only one of those, and its indices don't say which.", "Wavevectors q are in the reciprocal axes of the conventional cell."], "caution": "The crystal's structure or ground state is in some doubt; see the notes after the results.", "structure": {"cell": {"a": 5.85, "b": 3.515, "c": 6.807}, "sites": [["V", "4c", 0.0273, 0.25, 0.1686], ["Ni", "4c", 0.1437, 0.25, 0.5649], ["P", "4c", 0.2654, 0.25, 0.8748]], "relaxed_in": "r²SCAN", "starting_structure": "a calculated one from the Materials Project"}, "values": {"has_imaginary_modes": false, "highest_frequency_cm-1": 420, "optical_frequencies_at_gamma_cm-1": [152, 152, 169, 172, 182, 193, 193, 203, 204, 214, 218, 220, 226, 239, 244, 246, 247, 254, 257, 262, 266, 356, 362, 367, 371, 372, 374, 378, 385, 388, 397, 402, 420], "frequencies_at_zone_boundary_cm-1": {"q = (0, 0, 1/2)": [93, 93, 95, 95, 159, 159, 174, 174, 197, 197, 200, 200, 210, 210, 225, 225, 235, 235, 242, 242, 253, 253, 269, 269, 359, 359, 368, 368, 380, 380, 382, 382, 391, 391, 411, 411], "q = (1/2, 0, 0)": [106, 106, 119, 119, 167, 167, 173, 173, 176, 176, 199, 199, 208, 208, 221, 221, 236, 236, 251, 251, 255, 255, 267, 267, 363, 363, 367, 367, 372, 372, 381, 381, 391, 391, 412, 412], "q = (1/2, 0, 1/2)": [124, 124, 139, 139, 141, 141, 148, 148, 197, 197, 210, 210, 223, 223, 227, 227, 238, 238, 244, 244, 247, 247, 248, 248, 358, 358, 371, 371, 373, 373, 380, 380, 396, 396, 411, 411], "q = (1/2, 1/2, 0)": [127, 127, 147, 147, 172, 172, 176, 176, 189, 189, 192, 192, 221, 221, 221, 221, 232, 232, 236, 236, 263, 263, 265, 265, 359, 359, 359, 359, 387, 387, 395, 395, 404, 404, 411, 411], "q = (1/2, 1/2, 1/2)": [135, 135, 152, 152, 168, 168, 174, 174, 180, 180, 191, 191, 222, 222, 231, 231, 232, 232, 238, 238, 256, 256, 260, 260, 358, 358, 360, 360, 387, 387, 395, 395, 403, 403, 410, 410], "q = (0, 1/2, 0)": [146, 146, 160, 160, 170, 170, 173, 173, 186, 186, 196, 196, 203, 203, 218, 218, 230, 230, 244, 244, 252, 252, 264, 264, 350, 350, 367, 367, 391, 391, 395, 395, 402, 402, 405, 405], "q = (0, 1/2, 1/2)": [152, 154, 156, 157, 166, 166, 175, 177, 185, 186, 198, 204, 205, 208, 214, 214, 221, 230, 232, 247, 254, 256, 260, 260, 349, 354, 365, 368, 391, 394, 394, 394, 401, 403, 404, 409]}, "dispersion_cm-1": {"(ζ, 0, 0)": {"ζ = 0": [0, 0, 0, 152, 153, 169, 172, 182, 193, 193, 203, 204, 214, 218, 220, 226, 239, 244, 246, 247, 254, 257, 262, 266, 356, 362, 367, 371, 372, 374, 378, 385, 388, 397, 402, 420], "ζ = 1/4*": [57, 62, 95, 145, 154, 157, 175, 177, 188, 188, 201, 206, 207, 213, 225, 230, 239, 239, 248, 248, 250, 257, 262, 268, 357, 365, 365, 370, 374, 375, 376, 385, 392, 392, 404, 419], "ζ = 1/2": [106, 106, 119, 119, 167, 167, 173, 173, 176, 176, 199, 199, 208, 208, 221, 221, 236, 236, 251, 251, 255, 255, 267, 267, 363, 363, 367, 367, 372, 372, 381, 381, 391, 391, 412, 412]}, "(0, ζ, 0)": {"ζ = 0": [0, 0, 0, 152, 153, 169, 172, 182, 193, 193, 203, 204, 214, 218, 220, 226, 239, 244, 246, 247, 254, 257, 262, 266, 356, 362, 367, 371, 372, 374, 378, 385, 388, 397, 402, 420], "ζ = 1/4*": [90, 100, 139, 155, 160, 160, 180, 186, 189, 192, 196, 202, 206, 217, 222, 223, 232, 235, 237, 239, 250, 253, 264, 273, 352, 358, 369, 371, 381, 383, 383, 389, 392, 399, 405, 414], "ζ = 1/2": [146, 146, 160, 160, 170, 170, 173, 173, 186, 186, 196, 196, 203, 203, 218, 218, 230, 230, 244, 244, 252, 252, 264, 264, 350, 350, 367, 367, 391, 391, 395, 395, 402, 402, 405, 405]}, "(0, 0, ζ)": {"ζ = 0": [0, 0, 0, 152, 153, 169, 172, 182, 193, 193, 203, 204, 214, 218, 220, 226, 239, 244, 246, 247, 254, 257, 262, 266, 356, 362, 367, 371, 372, 374, 378, 385, 388, 397, 402, 420], "ζ = 1/4*": [49, 49, 86, 131, 132, 173, 176, 188, 194, 195, 203, 205, 213, 215, 218, 228, 235, 238, 243, 248, 249, 256, 259, 275, 357, 361, 368, 369, 377, 378, 379, 385, 390, 394, 405, 418], "ζ = 1/2": [93, 93, 95, 95, 159, 159, 174, 174, 197, 197, 200, 200, 210, 210, 225, 225, 235, 235, 242, 242, 253, 253, 269, 269, 359, 359, 368, 368, 380, 380, 382, 382, 391, 391, 411, 411]}}, "density_of_states": {"bin_width_cm-1": 25, "percent_of_modes": [0, 0, 1, 1, 2, 5, 10, 10, 12, 16, 8, 0, 0, 0, 12, 14, 7]}, "mean_frequency_cm-1": 261, "mean_frequency_by_element_cm-1": {"V": 224, "Ni": 213, "P": 346}, "debye_temperature_of_the_mean_frequency_K": 501, "widest_gap_cm-1": 73, "branch_groups": [{"branches": 24, "range_cm-1": [0, 276], "kinetic_energy_percent": {"V": 46, "Ni": 45}}, {"branches": 12, "range_cm-1": [349, 420], "kinetic_energy_percent": {"P": 81, "Ni": 10}}], "zero_point_energy_meV_per_atom": 48.6, "vibrational_free_energy_meV_per_atom": {"50 K": 49, "100 K": 47, "200 K": 37, "298 K": 18, "600 K": -81, "1000 K": -270}, "vibrational_entropy_J_per_K_mol_atoms": {"50 K": 0.7, "100 K": 4.7, "200 K": 14.6, "298 K": 22.7, "600 K": 38.9, "1000 K": 51.3}, "isochoric_heat_capacity_J_per_K_mol_atoms": {"50 K": 2.4, "100 K": 9.8, "200 K": 18.5, "298 K": 21.6, "600 K": 24.0, "1000 K": 24.6}, "isochoric_specific_heat_at_298_K_J_per_g_K": 0.462, "mean_on_site_force_constant_N_per_m": {"V": 163, "Ni": 175, "P": 231}, "rms_displacement_along_one_axis_at_298_K_Å": {"V": 0.065, "Ni": 0.065, "P": 0.06}, "rms_displacement_along_one_axis_at_0_K_Å": {"V": 0.04, "Ni": 0.039, "P": 0.042}, "rms_displacement_by_axis_at_298_K_Å": {"V": {"a": 0.064, "b": 0.068, "c": 0.063}, "Ni": {"a": 0.065, "b": 0.064, "c": 0.065}, "P": {"a": 0.06, "b": 0.059, "c": 0.062}}}, "ground_state": {"method": "r²SCAN", "program": "dft", "energy_above_hull_meV_per_atom": 0, "magnetic_order": "antiferromagnetic"}, "notes_on_the_results": {"notes": ["The zone's boundary is listed only where a wave doubles the cell. The softest mode there has 48% of its kinetic energy on Ni, 33% on V and 19% on P. Ni moves furthest.", "The forces are those of its calculated antiferromagnetic order at 0 K.", "The remaining notes are on the crystal's structure and ground state.", "Only some starts reach its moments, and DFT often gives such a metal moments that the real one lacks, so this one's may not be real."]}, "run_times": {"this_property": ["r²SCAN single point, 118 runs (spin-polarised): from 47 s (24 atoms, 256 k-points) to 14 min (48 atoms, 128 k-points) on 16 vCPUs, summing to 8.0 h.", "phonopy, phonon spectrum and thermal properties from given force constants (12 atoms): 2 s on 4 vCPUs (AMD EPYC).", "phonopy, phonon density of states from given force constants (12 atoms): 1 s on 4 vCPUs (AMD EPYC).", "phonopy, phonon dispersion from given force constants (12 atoms): 2 s on 4 vCPUs (AMD EPYC).", "Together these used 127 vCPU-hours."]}}